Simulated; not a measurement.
{"formula": "Sc4Pd5Pt", "space_group": "C2/m", "property": "electric field gradients and quadrupole couplings", "method": {"name": "r²SCAN", "program": "our DFT code", "known_error": "These runs use's own PAW data, which differ from the ground state's."}, "notes": ["The gradients are for atoms at rest. Vzz is the tensor's principal value of largest size. A coupling is the size of eQVzz/h, for the isotope's tabulated quadrupole moment Q (Stone, IAEA, INDC(NDS)-0833, 2021). A site's number counts its element's sites in the structure's order.", "Spin–orbit coupling is left out, which can move the gradients at and beside Pt. In our tests it moved some heavy elements' by next to nothing, and Bi's in Bi₂Se₃ by over half.", "We haven't compared a gradient at Pt with measurement, so the known error doesn't cover it."], "caution": "Some of these results are doubtful; see the notes after them.", "values": {"sites": {"Sc1": {"Vzz_1e21_V_per_m2": 1.71, "asymmetry": 0.63, "isotope": "45Sc", "quadrupole_coupling_size_MHz": 9.11, "highest_NQR_line_MHz": 1.87}, "Sc2": {"Vzz_1e21_V_per_m2": -0.54, "asymmetry": 0.86, "isotope": "45Sc", "quadrupole_coupling_size_MHz": 2.87, "highest_NQR_line_MHz": 0.565}, "Pd1": {"Vzz_1e21_V_per_m2": 9.84, "asymmetry": 0.57, "isotope": "105Pd", "quadrupole_coupling_size_MHz": 157, "highest_NQR_line_MHz": 44.6}, "Pd2": {"Vzz_1e21_V_per_m2": -6.4, "asymmetry": 0.18, "isotope": "105Pd", "quadrupole_coupling_size_MHz": 102, "highest_NQR_line_MHz": 30.4}, "Pd3": {"Vzz_1e21_V_per_m2": 3.79, "asymmetry": 0.41, "isotope": "105Pd", "quadrupole_coupling_size_MHz": 60.5, "highest_NQR_line_MHz": 17.6}, "Pt": {"Vzz_1e21_V_per_m2": -26.6, "asymmetry": 0.89, "Vzz_axis": "along c (towards a neighbouring Pd)"}}}, "structure": {"cell": {"a": 14.788, "b": 4.41, "c": 5.604, "beta": 111.67}, "sites": [["Sc", "4i", 0.1943, 0, 0.7787], ["Sc", "4i", 0.4148, 0, 0.6672], ["Pd", "2a", 0, 0, 0], ["Pd", "4i", 0.209, 0, 0.2979], ["Pd", "4i", 0.3879, 0, 0.1257], ["Pt", "2c", 0, 0, 0.5]], "relaxed_in": "r²SCAN", "starting_structure": "a calculated one from the Alexandria database"}, "ground_state": {"method": "r²SCAN", "program": "our DFT code", "energy_above_hull_meV_per_atom": 42, "magnetic_order": "none"}, "notes_on_the_results": {"notes": ["By Löwdin's projections in our DFT code, Pt's d orbitals hold 9.06 electrons, and dxy + dx²−y² − (dxz + dyz)/2 − dz² is −0.03, with z along the axis of Vzz. These counts move charge from anions to cations, so they compare only between sites with like neighbours, and to about 0.03 electron. A positive imbalance makes Vzz more positive, but uneven p orbitals, which aren't counted, often outweigh it.", "The gradient at Pd1, Pd2, Pd3 and Pt is what is left of large parts that cancel. In our repeats of gradients over 0.3 × 10²¹ V/m² that passed our other checks, our DFT code's and VASP's sizes differed by over a quarter at 3 of 36 sites of Pd.", "At Sc1, Sc2, Pd1, Pd2 and Pd3, a coarser mesh of k-points may change the gradient by up to a quarter, or by 0.04 × 10²¹ V/m² where it is small.", "Where the asymmetry is near 1, Vzz's sign and axis say little."]}, "run_times": {"this_property": ["Our DFT code, r²SCAN single point with electric field gradients (10 atoms, 2,560 k-points): 70 s on 16 vCPUs (Intel Xeon).", "Our DFT code, r²SCAN single point with electric field gradients on a coarser k-mesh as a check (10 atoms, 1,125 k-points): 2.7 min on 4 vCPUs (Intel Xeon).", "Our DFT code, r²SCAN single point (10 atoms, 540 k-points): 16 s on 16 vCPUs (Intel Xeon).", "Together these used 34 vCPU-minutes."]}}